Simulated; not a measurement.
{"formula": "PtHg", "space_group": "P4/mmm", "property": "relaxed structure and ground state", "method": {"name": "MS2", "program": "VASP 6.6.1", "in_general": "The crystal is relaxed with density functional theory in VASP, a plane-wave PAW code, using MS2, a meta-GGA functional, with spin. DFT starts from a learned potential's guess (PET-MAD or PET-OMat) where that lies near the starting structure, and from the starting structure too where the guess goes far. A few collinear magnetic orders are tried wherever a moment survives, and the relaxation keeps the starting symmetry unless such an order lowers it. All this is at 0 K, for perfectly ordered crystals, without zero-point energy, spin–orbit coupling, a Hubbard U or long-range dispersion forces. VASP gives the energies, forces and stresses, and our own optimiser moves the atoms and the cell, with the stress corrected for the finite cutoff. In our tests, runs on one structure settled in states up to 0.17 eV per atom apart, and volumes were up to 8% too small."}, "values": {"volume_Å3_per_atom": 17.05, "density_g_per_cm3": 19.26, "formation_energy_eV_per_atom": -0.049, "band_gap_eV": 0.0, "magnetic_order": "none"}, "structure": {"cell": {"a": 2.962, "c": 3.888}, "sites": [["Pt", "1a", 0, 0, 0], ["Hg", "1d", 0.5, 0.5, 0.5]], "relaxed_in": "MS2", "starting_structure": "a measured one from the Crystallography Open Database", "before_relaxation": {"space_group": "P4/mmm", "cell": {"a": 2.971, "c": 3.825}, "sites": [["Pt", "1a", 0, 0, 0], ["Hg", "1d", 0.5, 0.5, 0.5]]}}, "measured": ["Measured at an unlisted temperature: a = 2.971 Å and c = 3.825 Å (Monatshefte für Chemie 84, 692, 1953; COD 1523215). The relaxed volume is 1.0% larger."], "notes_on_the_results": {"notes": ["Relaxed PtHg: space group P4/mmm, 2 atoms in the primitive cell, 17.05 Å³ per atom, 19.26 g/cm³", "Neighbours: Pt has 8 Hg at 2.86 Å and 4 Pt at 2.96 Å [cuboctahedron]. Hg has 8 Pt at 2.86 Å and 4 Hg at 2.96 Å [cuboctahedron].", "Formation energy: −0.049 eV per atom, from fcc Pt (space group Fm-3m) and solid Hg (space group R-3m).", "Magnetism: no moments. No lower state came from starting with parallel spins.", "Band gap (MS2): none, so it is a metal. The density of states at the Fermi level, averaged over about 0.1 eV, is 0.28 per eV per atom."]}, "run_times": {"this_calculation": ["VASP, MS2 single point, 3 runs (2 atoms, light settings): from 24 s (1,134 k-points) to 63 s (1,134 k-points, spin-polarised) on 4 vCPUs (AMD EPYC), summing to 1.9 min.", "The learned potential PET-OMat, finite-difference Hessian to precondition DFT's relaxation, 2 runs (2 atoms): 9 to 10 s each on 4 vCPUs.", "VASP, MS2 relaxation (2 atoms, 1,372 k-points, 4 steps): 2.1 min on 4 vCPUs (AMD EPYC).", "VASP, MS2 relaxation (2 atoms, 3,042 k-points, 3 steps): 89 s on 16 vCPUs (AMD EPYC).", "VASP, MS2 single point with band energies (2 atoms, 1,280 k-points, bands at 288 k-points): 74 s on 4 vCPUs (Intel Xeon).", "Together these used 46 vCPU-minutes."]}}